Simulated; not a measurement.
{"formula": "La3Mg4Zn4", "space_group": "Immm", "property": "Bader charges", "method": {"name": "r²SCAN, with Bader's analysis of the density", "program": "our DFT code", "known_error": "In our tests on over 100 crystals, our DFT code's and VASP's mean charges of an element differed by 0.01 e in the median, and by about 0.3 e at most, in perchlorates, where our DFT code's match a calculation with all the electrons."}, "notes": ["Sites are numbered by element in the order of the structure's list, and are given only where an element's atoms differ by 0.05 e or more.", "A Bader charge is not an oxidation state: in a salt it's usually smaller, and in an alloy it also counts how the atoms share the space.", "Our own script averages the atoms' charges, and gives any maximum of the density on a bond between two like atoms of a non-metal or metalloid to those atoms.", "Electrons between the atoms, as in an electride, count as an atom's unless the density has a maximum there.", "The remaining notes are on the crystal's structure and ground state.", "r²SCAN can give a metal moments that are too large, or that the real one lacks, and can choose the wrong order."], "structure": {"cell": {"a": 4.557, "b": 7.82, "c": 14.888}, "sites": [["La", "2a", 0, 0, 0], ["La", "4j", 0.5, 0, 0.3893], ["Mg", "8l", 0, 0.3088, 0.3233], ["Zn", "4h", 0, 0.1914, 0.5], ["Zn", "4i", 0, 0, 0.2269]], "relaxed_in": "r²SCAN", "starting_structure": "a calculated one from the Alexandria database"}, "values": {"mean_charges_e": {"La": 1.16, "Mg": 1.27, "Zn": -2.14}, "charges_of_unlike_sites_e": {"La1": 1.33, "La2": 1.07, "Zn1": -1.68, "Zn2": -2.59}, "mean_basin_volumes_Å3": {"La": 26.7, "Mg": 9.4, "Zn": 36.8}}, "ground_state": {"method": "r²SCAN", "program": "our DFT code", "energy_above_hull_meV_per_atom": 55, "magnetic_order": "antiferromagnetic"}, "run_times": {"this_property": ["Our DFT code, r²SCAN single point with Bader charges, 2 runs (22 atoms, 240 k-points, spin-polarised): 2.4 to 3.3 min each on 16 vCPUs (AMD EPYC)."]}}